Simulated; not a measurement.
{"formula": "C14H18Cl2N2Pd", "space_group": "P-1", "property": "electric field gradients and quadrupole couplings", "method": {"name": "r²SCAN+rVV10", "program": "dft", "known_error": "In our tests on 74 crystals, 83 quadrupole couplings of various elements lay typically 10% from the measured ones, and within 25% four times in five, though small ones can be far off."}, "notes": ["The gradients are for atoms at rest. Vzz is the tensor's principal value of largest size. A coupling is the size of eQVzz/h, for the isotope's tabulated quadrupole moment Q (Stone, IAEA, INDC(NDS)-0833, 2021). A site's number counts its element's sites in the structure's order.", "Our tests had no ²H, and no ¹⁴N in a molecule. Where water or a CH₃, NH₃ or NH₄ group turns, a measured coupling is an average, and can be far smaller.", "The remaining notes are on the crystal's structure and ground state.", "In a crystal of molecules, the gap in r²SCAN+rVV10 was typically 35 to 45% narrower than by G₀W₀ in our tests."], "caution": "Some of these results are doubtful; see the notes after them.", "structure": {"cell": {"a": 7.731, "b": 7.497, "c": 7.791, "alpha": 115.05, "beta": 113.49, "gamma": 94.83}, "sites": [["N", "2i", 0.2747, 0.1101, 0.2592], ["H", "2i", 0.0415, 0.235, 0.4568], ["H", "2i", 0.0711, 0.3825, 0.3383], ["H", "2i", 0.2049, 0.4918, 0.6232], ["H", "2i", 0.1951, 0.6509, 0.2653], ["H", "2i", 0.2519, 0.7127, 0.9971], ["H", "2i", 0.2778, 0.9584, 0.6173], ["H", "2i", 0.2926, 0.8698, 0.8924], ["H", "2i", 0.4643, 0.5076, 0.2256], ["H", "2i", 0.4908, 0.7923, 0.0273], ["Pd", "1a", 0, 0, 0], ["C", "2i", 0.1487, 0.3507, 0.4687], ["C", "2i", 0.3143, 0.2716, 0.45], ["C", "2i", 0.3447, 0.7182, 0.3994], ["C", "2i", 0.3608, 0.8396, 0.0258], ["C", "2i", 0.3894, 0.8877, 0.5945], ["C", "2i", 0.4177, 0.0271, 0.2358], ["C", "2i", 0.4949, 0.6396, 0.3766], ["Cl", "2i", 0.1111, 0.2012, 0.8825]], "relaxed_in": "r²SCAN+rVV10", "starting_structure": "a measured one from the Crystallography Open Database"}, "values": {"sites": {"N": {"Vzz_1e21_V_per_m2": -3.5, "asymmetry": 0.41, "isotope": "14N", "quadrupole_coupling_size_MHz": 1.73, "highest_NQR_line_MHz": 1.48}, "H1": {"Vzz_1e21_V_per_m2": 2.74, "asymmetry": 0.03, "isotope": "2H", "quadrupole_coupling_size_MHz": 0.19, "highest_NQR_line_MHz": 0.144}, "H2": {"Vzz_1e21_V_per_m2": 2.78, "asymmetry": 0.03, "isotope": "2H", "quadrupole_coupling_size_MHz": 0.192, "highest_NQR_line_MHz": 0.146}, "H3": {"Vzz_1e21_V_per_m2": 2.84, "asymmetry": 0.05, "isotope": "2H", "quadrupole_coupling_size_MHz": 0.196, "highest_NQR_line_MHz": 0.15}, "H4": {"Vzz_1e21_V_per_m2": 2.77, "asymmetry": 0.03, "isotope": "2H", "quadrupole_coupling_size_MHz": 0.192, "highest_NQR_line_MHz": 0.145}, "H5": {"Vzz_1e21_V_per_m2": 2.74, "asymmetry": 0.03, "isotope": "2H", "quadrupole_coupling_size_MHz": 0.189, "highest_NQR_line_MHz": 0.143}, "H6": {"Vzz_1e21_V_per_m2": 2.79, "asymmetry": 0.06, "isotope": "2H", "quadrupole_coupling_size_MHz": 0.193, "highest_NQR_line_MHz": 0.148}, "H7": {"Vzz_1e21_V_per_m2": 2.76, "asymmetry": 0.02, "isotope": "2H", "quadrupole_coupling_size_MHz": 0.191, "highest_NQR_line_MHz": 0.144}, "H8": {"Vzz_1e21_V_per_m2": 2.85, "asymmetry": 0.06, "isotope": "2H", "quadrupole_coupling_size_MHz": 0.197, "highest_NQR_line_MHz": 0.151}, "H9": {"Vzz_1e21_V_per_m2": 2.72, "asymmetry": 0.05, "isotope": "2H", "quadrupole_coupling_size_MHz": 0.188, "highest_NQR_line_MHz": 0.143}, "Pd": {"Vzz_1e21_V_per_m2": null}, "C1": {"Vzz_1e21_V_per_m2": 0.89, "asymmetry": 0.28}, "C2": {"Vzz_1e21_V_per_m2": 2.81, "asymmetry": 0.99}, "C3": {"Vzz_1e21_V_per_m2": 4.1, "asymmetry": 0.01}, "C4": {"Vzz_1e21_V_per_m2": 0.94, "asymmetry": 0.43}, "C5": {"Vzz_1e21_V_per_m2": 2.59, "asymmetry": 0.22}, "C6": {"Vzz_1e21_V_per_m2": 2.8, "asymmetry": 0.99}, "C7": {"Vzz_1e21_V_per_m2": 2.61, "asymmetry": 0.18}, "Cl": {"Vzz_1e21_V_per_m2": 18.5, "asymmetry": 0.15, "Vzz_axis": "towards a neighbouring Pd", "isotope": "35Cl", "quadrupole_coupling_size_MHz": 36.5, "highest_NQR_line_MHz": 18.3}}}, "ground_state": {"method": "r²SCAN+rVV10", "program": "dft", "energy_above_hull_meV_per_atom": 148, "magnetic_order": "none"}, "notes_on_the_results": {"notes": ["In 10²¹ V/m², Vzz comes out as −12.6 (asymmetry 0.14) at Pd. That isn't given as a value, since it's what is left of large parts that cancel, on which our codes have disagreed.", "By Löwdin's projections, Cl's p orbital along the axis of Vzz holds 1.65 electrons, and the two across it 1.96 each on average. These counts move charge from anions to cations, so they compare only between sites with like neighbours, and to about 0.03 electron. In our tests such counts followed large changes of a gradient, but not always those of about 10%.", "Where the asymmetry is near 1, Vzz's sign and axis say little.", "The remaining notes are on the crystal's structure and ground state.", "Its volume ends 9% smaller and its cell's b ends 7% shorter than in the measured structure from which it began. The calculation leaves out thermal and zero-point expansion."]}, "run_times": {"this_property": ["r²SCAN+rVV10 single point with electric field gradients (37 atoms, 120 k-points): 17 s on 16 vCPUs (AMD EPYC).", "r²SCAN+rVV10 single point (37 atoms, 120 k-points): 28 s on 16 vCPUs (AMD EPYC).", "Together these used 12 vCPU-minutes."]}}